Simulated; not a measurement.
{"formula": "HgBeS2", "space_group": "Pna2_1", "property": "point defect", "of": {"defect": "interstitial Hg"}, "method": {"name": "HSE06 supercell at one k-point, with the atoms held where r²SCAN left them after a search in PBEsol, and corrected for its size", "program": "VASP 6.6.1, with our DFT code for the band gap and the permittivities, and pydefect 0.10.1 for the correction"}, "notes": ["Charges from +2 to −2 were calculated, in a supercell of 64 atoms whose images lie 11.8 Å apart. There, at one mean-value k-point, away from Γ, VASP relaxed eleven defect structures with PBEsol, and then, with r²SCAN, the best at each charge that the defect held. A relaxation stops, often at its first step in the second functional, once it is predicted to gain under 4 meV more in the first or 8 meV in the second, and that gain is counted. One that runs out of steps may have up to 50 meV left. The size correction (after Kumagai and Oba) uses a static permittivity of 12.7 to 13.5 by axis.", "VASP then ran HSE06 on four of the defect's structures and on the perfect cell, with the atoms held. Those are the states that were stable in r²SCAN or might become so, and the hybrid hasn't tested any other charge. The valence-band top is the perfect cell's highest level, moved by r²SCAN's step from its k-point to the true top, and the gap of 2.6 eV is HSE06's by our DFT code. These values leave out spin–orbit coupling, which hardly changes the ground state's gap.", "Each charge's spin was chosen at a k-point that splits degenerate levels, and in PBEsol unless another came close there, so a higher one may be the true one. Only its likeliest places were calculated, so a lower one may have been missed. Only the nearest neighbours are listed, so longer bonds may be left out.", "The remaining notes are on the crystal's structure and ground state.", "The gap in r²SCAN is typically 20 to 30% too narrow, by our tests."], "caution": "Some of these results are doubtful; see the notes after them.", "structure": {"cell": {"a": 6.446, "b": 7.65, "c": 6.249}, "sites": [["Hg", "4a", 0.0867, 0.1249, 0], ["Be", "4a", 0.0701, 0.6254, 0.0065], ["S", "4a", 0.0507, 0.5936, 0.6683], ["S", "4a", 0.1122, 0.1553, 0.5956]], "relaxed_in": "r²SCAN", "starting_structure": "a calculated one from the Alexandria database"}, "values": {"host_band_gap_eV": 2.58, "stable_charges": null, "transition_levels": [{"charges": "+2/0", "above_valence_band_eV": null, "below_conduction_band_eV": null}, {"charges": "0/-1", "above_valence_band_eV": null, "below_conduction_band_eV": null}, {"charges": "-1/-2", "above_valence_band_eV": null, "below_conduction_band_eV": null}]}, "ground_state": {"method": "r²SCAN", "program": "our DFT code", "energy_above_hull_meV_per_atom": 44, "magnetic_order": "none"}, "notes_on_the_results": {"notes": ["As the Fermi level rises through the gap, the defect's charge seems to go from +2 to 0, then −1, then −2. (+2/0) isn't settled: at a charge of +1, the search for a trapped electron found only one that has at most a quarter of its orbital on any one atom, and whose depth this method can't give. Such a carrier can still be a small polaron that one atom shares with its neighbours. By r²SCAN or r²SCAN+rVV10, with the self-interaction taken out, most that we examined had over two thirds of their orbital on seven atoms. Whatever that state's energy, the charges +2 and 0 cross 2.02 eV above the valence-band top and 0.56 eV below the conduction-band bottom. The charge of 0 may not be stable at all, since the state at a charge of +1 may lie lower. (0/−1) isn't settled, and came out 2.50 eV above the valence-band top and 0.08 eV below the conduction-band bottom. (−1/−2) isn't settled, and came out 2.52 eV above the valence-band top and 0.06 eV below the conduction-band bottom.", "Counting from the valence-band top, the study from r²SCAN's energies, in the same gap, has (+2/0) unsettled at 1.99 eV; (0/−1) at 2.38 eV; (−1/−2) at 2.46 eV. Not all of that study's levels are settled.", "At a charge of +2, it has 2 S at 2.32 Å and 1 Hg at 2.81 Å, and one Hg atom has moved 1.4 Å away from it. At a charge of 0, it has 2 Hg at 2.56 to 2.87 Å, 1 Be at 2.56 Å and 5 S at 2.64 to 3.13 Å, and one S atom has moved 0.9 Å away from it. At a charge of −1, with one unpaired electron and 85% of the atoms' spin on three Hg and four S, it has 2 Hg at 2.60 to 2.69 Å, 1 Be at 2.78 Å and 5 S at 2.93 to 3.04 Å, and one Hg atom has moved 0.9 Å away from it. At a charge of −2, it has 2 Hg at 2.58 to 2.61 Å, 4 S at 2.86 to 3.05 Å and 1 Be at 2.91 Å, and one Hg atom has moved 0.9 Å away from it.", "That near the conduction-band bottom, and at so high a charge, (−1/−2) may not lie in the gap at all, given the error of the correction for the cell's size.", "HSE06 often makes so wide a gap too narrow, by a few tenths of an eV or, in the widest, by over 2 eV, so levels may lie further from one edge or both than is given, and one just inside the true gap may be missed."], "on_the_method": {"known_error": "This sort of defect wasn't checked systematically, but donors' levels deeper than 0.1 eV were 0.3 eV from measured ones on average, and anion vacancies' 0.5 eV."}}, "run_times": {"this_property": ["Our DFT code, r²SCAN single point (16 atoms, 36 k-points): 13 s on 4 vCPUs (AMD EPYC).", "Our DFT code, HSE06 single point (16 atoms, 36 k-points): 59 s on 16 vCPUs (AMD EPYC).", "Our DFT code, r²SCAN single point with band energies (16 atoms, 64 k-points, bands at 4 k-points): 16 s on 4 vCPUs (AMD EPYC).", "Our DFT code, r²SCAN DFPT Γ-point phonons, permittivity and Born charges with their ground state (16 atoms, 54 k-points, further k-points of its own for the field's response): 54 s on 16 vCPUs (AMD EPYC).", "pydefect, finite-size charge corrections, 21 runs: 1 to 3 s each on 4 vCPUs, summing to 45 s.", "Its runs, timed or not, include those on the perfect crystal, and the semilocal search for the defect's structures."]}}